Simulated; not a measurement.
{"material": "amorphous Si₇₇N₁₃H₁₀ at 2.228 g/cm³", "family": "covalent amorphous films", "design": {"base": "Si", "second": "N", "second_percent": 13, "third": "H", "third_percent": 10, "fourth": null, "fourth_percent": 0, "packing": 93}, "nominal_atomic_percent": {"H": 10.0, "N": 13.0, "Si": 77.0}, "method": "One cell of this glass, which learned potentials quenched from the melt and DFT then relaxed. One cell's values scatter about the glass's. Springs hindered gas molecules from forming while it was hot, and where there is Si they also hinder any O from bonding to C or H. The density is an input. So fast a quench leaves far more dangling bonds than a real film has, and the composition may really crystallise or unmix. VASP then calculated the cells in r²SCAN+rVV10 at one k-point, without spin. A cell counts as relaxed if no force is over 0.15 eV/Å. A learned potential proposes how the ions follow a strain or a field, and directions in which it slides are pinned. That can leave one cell's modulus a fifth too high. The moduli are Voigt's averages, an upper bound. Neighbours are counted within 0.4 Å of the sum of their covalent radii but not across four-membered rings, and their means are over the atoms other than hydrogen. The mean bond length averages each kind of bond's median, and leaves out bonds to hydrogen. The formation energy is from the elements' crystals and molecules, whose runs had their own cutoff and k-meshes, with no correction. The electrons' responses are plain r²SCAN's. The spectrum is of independent electrons on a finer mesh, with the empty bands raised by HSE06's shift. The index is at 633 nm, from ε∞ in a finite field, with that spectrum's dispersion. A defect's absorption can pull a cell's index below √ε∞.", "check_against_measurements": {"summary": "Against measurements on deposited films, at their measured densities, this method's mean error, and its root-mean-square error in a change, were: Young's modulus 15% high and 31% (9 cases, and 4 with no value); index 31% high and 76% (10 cases, and 7 with no value); dielectric constant κ 4% low and 23% (13 cases, and 1 with no value). Over amorphous materials of all sorts, they were 1% high and 2% for 50 bond lengths, and 1% high and 13% for 53 coordination numbers. The index did no better than predicting no change. No formation energy or thermal conductivity was compared.", "properties": {"Young's modulus": {"bar": "missed, with an error in a change of 31%, against a bar of 22% and 143% for predicting no change", "least_change_taken_as_resolved": "37%"}, "dielectric constant κ": {"bar": "missed, with an error in a change of 23%, against a bar of 15% and 40% for predicting no change", "least_change_taken_as_resolved": "27%"}, "mean bond length": {"bar": "missed, with an error in a change of 2.7% among films, against a bar of 2% and 22% for predicting no change", "least_change_taken_as_resolved": "4%"}, "mean coordination number": {"bar": "missed, with an error in a change of 13% (15% among films), against a bar of 10% and 69% for predicting no change", "least_change_taken_as_resolved": "17%"}}, "failed": {"refractive index": "an error in a change of 76%, against a bar of 3.5% and 18% for predicting no change"}}, "atoms_in_the_cell": {"H": 11, "N": 15, "Si": 85}, "density_g_per_cm3": 2.228, "youngs_modulus_gpa": 109.002, "mean_coordination": 3.79, "mean_bond_length_angstrom": 2.227, "formation_energy_ev_per_atom": -0.016, "pressure_gpa": -2.137, "bulk_modulus_gpa": 63.781, "shear_modulus_gpa": 44.851, "hse06_gap_between_levels_at_gamma_ev": 0.551, "failures": ["It gave no response to a field. Its gap in r²SCAN is under 0.25 eV, which is too narrow for a finite field."], "structure_from_the_learned_potential": {"cubic_cell_side_angstrom": 12.481, "positions_angstrom": {"H": [[10.365, 4.476, 3.272], [7.799, 7.598, 9.373], [6.484, 3.048, 11.87], [12.185, 4.812, 7.417], [3.152, 5.323, 6.483], [9.895, 6.255, 7.616], [8.463, 4.826, 9.902], [11.167, 8.655, 8.648], [0.4, 7.08, 6.442], [7.67, 4.614, 7.572], [2.539, 5.787, 8.687]], "N": [[1.023, 1.938, 10.125], [0.916, 4.087, 12.128], [11.866, 8.207, 1.935], [12.406, 2.922, 2.896], [12.343, 5.135, 4.816], [9.42, 6.344, 6.72], [11.846, 6.492, 12.055], [10.887, 3.677, 0.632], [0.38, 1.533, 0.452], [8.867, 2.558, 11.17], [8.203, 2.731, 1.343], [1.127, 7.465, 3.92], [10.986, 7.734, 4.755], [12.457, 5.533, 2.053], [10.438, 1.132, 1.718]], "Si": [[9.219, 3.504, 0.115], [5.911, 7.441, 5.375], [7.793, 8.682, 4.773], [5.783, 5.29, 1.173], [0.163, 6.568, 10.408], [10.873, 11.922, 1.442], [0.423, 10.99, 4.622], [6.533, 3.111, 0.881], [2.483, 6.844, 0.658], [10.735, 8.56, 3.223], [3.525, 3.874, 6.492], [6.395, 10.341, 0.675], [8.374, 5.771, 0.125], [5.166, 3.686, 4.824], [3.718, 11.702, 3.803], [8.078, 9.065, 9.269], [12.156, 4.02, 6.15], [12.456, 6.837, 5.052], [1.616, 0.03, 3.187], [3.434, 5.193, 9.73], [2.641, 11.815, 12.12], [6.287, 6.733, 11.929], [0.191, 11.519, 7.024], [12.083, 4.973, 0.436], [4.767, 7.106, 10.025], [8.504, 4.914, 6.351], [8.121, 9.791, 11.558], [12.089, 1.158, 9.413], [8.893, 1.648, 4.633], [10.006, 9.22, 7.891], [12.39, 9.977, 11.546], [8.781, 0.443, 8.564], [11.384, 8.082, 0.246], [9.686, 7.879, 5.959], [2.876, 11.648, 9.775], [5.527, 0.554, 3.243], [3.693, 1.448, 12.129], [8.506, 8.041, 2.597], [10.152, 2.31, 8.363], [1.624, 10.103, 8.383], [6.822, 1.015, 7.277], [0.711, 7.114, 2.242], [3.311, 8.352, 11.481], [11.849, 4.518, 3.291], [1.279, 8.699, 10.241], [9.104, 8.027, 0.241], [8.817, 1.398, 2.294], [6.829, 5.363, 4.739], [10.323, 11.475, 7.474], [3.475, 9.603, 2.806], [9.56, 11.614, 11.911], [3.531, 3.584, 3.038], [4.667, 2.061, 1.69], [10.786, 10.877, 3.59], [1.819, 9.026, 4.396], [6.335, 8.096, 1.515], [11.214, 11.543, 10.258], [6.132, 9.959, 8.319], [1.575, 2.655, 5.883], [8.256, 0.89, 11.005], [8.452, 3.35, 9.654], [1.335, 2.433, 11.789], [5.928, 11.5, 6.58], [6.553, 1.8, 5.03], [11.656, 2.306, 1.435], [3.81, 5.808, 2.268], [4.872, 8.133, 7.584], [4.767, 7.724, 3.298], [1.887, 0.66, 7.027], [1.459, 2.359, 3.573], [4.018, 10.106, 0.436], [5.803, 0.856, 10.819], [7.659, 5.878, 2.495], [9.435, 11.898, 5.234], [1.889, 5.367, 11.43], [2.954, 9.295, 6.606], [7.384, 10.957, 4.716], [7.31, 11.833, 2.393], [4.045, 3.191, 8.692], [5.128, 11.21, 10.037], [10.002, 3.09, 6.135], [0.719, 12.341, 0.928], [6.217, 2.384, 9.063], [3.611, 11.556, 6.131], [2.44, 1.423, 9.172]]}}, "structure_relaxed_by_dft": {"cubic_cell_side_angstrom": 12.481, "positions_angstrom": {"H": [[10.349, 4.493, 3.325], [7.831, 7.598, 9.377], [6.448, 3.041, 11.835], [12.188, 4.775, 7.454], [3.182, 5.338, 6.478], [9.795, 6.313, 7.664], [8.382, 4.839, 9.889], [11.184, 8.691, 8.627], [0.412, 7.101, 6.484], [7.633, 4.555, 7.494], [2.518, 5.761, 8.635]], "N": [[1.009, 1.946, 10.15], [0.929, 4.121, 12.127], [11.891, 8.207, 1.963], [12.403, 2.935, 2.915], [12.361, 5.14, 4.845], [9.378, 6.364, 6.734], [11.875, 6.513, 12.111], [10.896, 3.688, 0.637], [0.409, 1.56, 0.478], [8.846, 2.561, 11.172], [8.188, 2.732, 1.322], [1.142, 7.469, 3.94], [10.991, 7.724, 4.765], [12.465, 5.535, 2.087], [10.442, 1.139, 1.695]], "Si": [[9.228, 3.521, 0.115], [5.936, 7.422, 5.384], [7.784, 8.69, 4.752], [5.782, 5.3, 1.176], [0.02, 6.548, 10.335], [10.875, 11.926, 1.414], [0.411, 10.985, 4.604], [6.521, 3.107, 0.85], [2.499, 6.855, 0.675], [10.745, 8.554, 3.235], [3.55, 3.884, 6.493], [6.443, 10.319, 0.704], [8.445, 5.799, 12.479], [5.167, 3.689, 4.789], [3.731, 11.706, 3.825], [8.077, 9.072, 9.241], [12.189, 4.012, 6.17], [12.475, 6.847, 5.087], [1.623, 0.05, 3.218], [3.373, 5.18, 9.728], [2.575, 11.739, 12.092], [6.311, 6.7, 11.907], [0.162, 11.478, 6.984], [12.098, 4.993, 0.469], [4.763, 7.049, 10.04], [8.518, 4.908, 6.326], [8.144, 9.794, 11.532], [11.913, 1.304, 9.777], [8.9, 1.676, 4.613], [10.014, 9.251, 7.877], [0.066, 9.976, 11.556], [8.764, 0.438, 8.529], [11.447, 8.108, 0.27], [9.68, 7.888, 5.959], [2.859, 11.625, 9.744], [5.533, 0.551, 3.253], [3.663, 1.393, 12.109], [8.52, 8.026, 2.576], [10.103, 2.332, 8.381], [1.596, 10.059, 8.378], [6.784, 1.021, 7.272], [0.737, 7.11, 2.262], [3.371, 8.354, 11.504], [11.839, 4.53, 3.319], [1.352, 8.608, 10.235], [9.158, 8.022, 0.17], [8.824, 1.416, 2.287], [6.86, 5.347, 4.676], [10.289, 11.508, 7.367], [3.508, 9.623, 2.792], [9.577, 11.622, 11.871], [3.527, 3.585, 3.007], [4.655, 2.039, 1.669], [10.774, 10.871, 3.552], [1.85, 9.033, 4.374], [6.344, 8.052, 1.509], [11.349, 11.584, 10.326], [6.105, 9.959, 8.33], [1.606, 2.65, 5.882], [8.231, 0.884, 11.018], [8.399, 3.359, 9.661], [1.374, 2.465, 11.821], [5.912, 11.492, 6.605], [6.567, 1.816, 5.04], [11.664, 2.322, 1.448], [3.824, 5.823, 2.295], [4.879, 8.109, 7.588], [4.782, 7.741, 3.331], [1.857, 0.636, 7.018], [1.473, 2.386, 3.574], [4.078, 10.143, 0.391], [5.78, 0.781, 10.761], [7.698, 5.868, 2.435], [9.397, 11.9, 5.176], [1.835, 5.451, 11.405], [2.94, 9.271, 6.597], [7.343, 10.951, 4.696], [7.33, 11.85, 2.391], [4.007, 3.186, 8.702], [5.087, 11.055, 10.166], [10.035, 3.091, 6.13], [0.734, 12.362, 0.981], [6.173, 2.372, 9.063], [3.59, 11.546, 6.159], [2.417, 1.399, 9.172]]}}, "run_times": ["melt and quenches on learned NEPs in LAMMPS, and an anneal on PET-MAD-S 1.6, 6 runs (105 to 111 atoms): 3,116 to 5,513 s each on 4 vCPUs (AMD EPYC, Intel Xeon).", "r²SCAN+rVV10 relaxation in VASP, 6 runs (105 to 111 atoms): 500 to 1,012 s each on 16 vCPUs (AMD EPYC, Intel Xeon).", "r²SCAN response to a field in VASP, with no result, 2 runs: 94 to 117 s each on 16 vCPUs (AMD EPYC).", "r²SCAN+rVV10 elastic constants in VASP, 6 runs (105 to 111 atoms): 1,182 to 1,670 s each on 16 vCPUs (AMD EPYC, Intel Xeon).", "HSE06 levels in VASP, 4 runs (105 to 111 atoms): 101 to 160 s each on 16 vCPUs (AMD EPYC, Intel Xeon).", "r²SCAN optical spectrum in VASP, 4 runs (105 to 111 atoms): 386 to 1,235 s each on 16 vCPUs (AMD EPYC, Intel Xeon).", "r²SCAN response to a field in VASP, 2 runs (105 to 106 atoms): 1,189 to 2,046 s each on 16 vCPUs (AMD EPYC, Intel Xeon).", "r²SCAN+rVV10 force constants in VASP, 2 runs (105 to 106 atoms): 1,072 to 1,085 s each on 16 vCPUs (AMD EPYC)."]}